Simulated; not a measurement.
{"formula": "TiPd2Pt5", "space_group": "Pbam", "property": "relaxed structure and formation energy", "method": {"name": "r²SCAN", "program": "our DFT code", "known_error": "On alloys and other crystals with few anions or none in our tests, it missed measured formation enthalpies by 0.05 eV per atom and volumes by 1.5% on average. Its competing phases and elements may have used any of our builds. Put on one zero, their energies agreed within 0.13 meV per atom in nine of ten, but about one magnetic run in fifty ended in another state."}, "notes": ["A learned potential took the relaxation's first steps, and DFT finished it. No distortion of lower symmetry was looked for, except any that an order of spins or orbitals brings, so the crystal may be unstable against one.", "The values with spin–orbit coupling rest on a further run, with no atom moved. All the others leave it out. In our tests on six compounds, our DFT code and VASP differed by 0.01 eV per atom on average in the coupling's effect on the formation energy.", "The hull is built from a list of measured and predicted phases of these elements, in the same method. Most of those were relaxed by a learned potential and then loosely by DFT, which in a few left the potential's cell as it was.", "In our tests the cohesive energies of 22 transition metals missed by 0.4 eV per atom on average, and a compound carries its elements' errors in proportion.", "The states at the Fermi level are averaged over about 0.1 eV.", "A label such as Pt1 counts that element's sites, in the structure's order.", "The formation energy is relative to ω-Ti (lower in r²SCAN than its usual form), fcc Pd (ferromagnetic in r²SCAN, unlike the real metal; the moments lower that metal by about 10 meV per Pd atom) and fcc Pt.", "Our list of phases has no other structure of this formula, so none was compared."], "structure": {"cell": {"a": 5.524, "b": 11.169, "c": 3.914}, "sites": [["Ti", "2a", 0, 0, 0], ["Pd", "4h", 0.2473, 0.1237, 0.5], ["Pt", "2c", 0, 0.5, 0], ["Pt", "4g", 0.0048, 0.7582, 0], ["Pt", "4h", 0.248, 0.88, 0.5]], "relaxed_in": "r²SCAN", "before_relaxation": {"source": "a calculated one from the Alexandria database", "space_group": "Pbam", "cell": {"a": 5.591, "b": 11.277, "c": 3.92}, "sites": [["Ti", "2a", 0, 0, 0], ["Pd", "4h", 0.2487, 0.1235, 0.5], ["Pt", "2c", 0, 0.5, 0], ["Pt", "4g", 0.0033, 0.7582, 0], ["Pt", "4h", 0.2467, 0.8799, 0.5]]}}, "values": {"formation_energy_eV_per_atom": -0.476, "energy_above_hull_meV_per_atom": 33, "cohesive_energy_eV_per_atom": 5.64, "band_gap_eV": 0.0, "states_at_fermi_level_per_eV_per_atom": 0.82, "unenhanced_sommerfeld_coefficient_mJ_per_K2_per_mol_of_atoms": 1.93, "density_g_per_cm3": 17.0, "volume_Å3_per_atom": 15.09, "magnetic_order": "none", "formation_energy_with_spin_orbit_eV_per_atom": -0.461, "band_gap_with_spin_orbit_eV": 0.0, "states_at_fermi_level_with_spin_orbit_per_eV_per_atom": 0.84, "dimensions_of_bonding": 3, "is_polar": false, "nearest_neighbours_Å": {"Ti–Pt": 2.7, "Pd–Pt": 2.72, "Pt–Pt": 2.74}, "neighbours": {"Ti": "8 Pt (2 at 2.70, 4 at 2.74 and 2 at 2.76 Å) and 4 Pd at 2.76 Å [cuboctahedron]", "Pd": "10 Pt at 2.72 to 2.86 Å and 2 Ti at 2.76 Å [cuboctahedron]", "Pt1": "6 Pt (4 at 2.75 and 2 at 2.88 Å), 2 Ti at 2.76 Å and 4 Pd at 2.77 Å [cuboctahedron]", "Pt2": "1 Ti at 2.70 Å, 7 Pt at 2.74 to 2.88 Å and 4 Pd (2 at 2.74 and 2 at 2.82 Å) [cuboctahedron]", "Pt3": "4 Pd at 2.72 to 2.86 Å, 6 Pt (2 at 2.74, 2 at 2.75 and 2 at 2.87 Å) and 2 Ti at 2.74 Å [cuboctahedron]"}, "shortest_distances_of_other_pairs_Å": {"Pd–Pd": 3.89, "Ti–Ti": 3.91}, "lowest_mixture_of_other_formulas": [{"formula": "TiPd4Pt3", "space_group": "Immm", "share_of_atoms": 0.478, "formation_energy_eV_per_atom": -0.484, "structure_is_by_analogy": true}, {"formula": "TiPt8", "space_group": "I4/mmm", "share_of_atoms": 0.391, "formation_energy_eV_per_atom": -0.487, "structure_is_from": "the Materials Project"}, {"formula": "Ti2PdPt9", "space_group": "P4/mmm", "share_of_atoms": 0.13, "formation_energy_eV_per_atom": -0.666, "structure_is_from": "Alexandria"}], "energy_above_that_mixture_meV_per_atom": 33}, "notes_on_the_results": {"notes": ["No lower state came from starting with parallel or opposed spins."]}, "run_times": {"relaxation_and_ground_state": ["The learned potential PET-MAD, first guess at the structure, which DFT may not use (16 atoms): 13 s on 4 vCPUs (AMD EPYC).", "Our DFT code, r²SCAN single point, 3 runs (16 atoms): from 29 s (140 k-points, light settings) to 48 s (32 k-points, spin-polarised) on 4 vCPUs (Intel Xeon), summing to 1.8 min.", "Our DFT code, r²SCAN single point, 9 runs: from 12 s (16 atoms, 140 k-points, spin-polarised, light settings) to 59 s (32 atoms, 80 k-points, spin-polarised, light settings) on 16 vCPUs (Intel Xeon), summing to 4.0 min.", "Our DFT code, r²SCAN relaxation (16 atoms, 180 k-points, 6 steps): 22 s on 16 vCPUs (Intel Xeon).", "Our DFT code, r²SCAN single point with band energies (16 atoms, 180 k-points, bands at 179 k-points): 37 s on 16 vCPUs (Intel Xeon).", "Our DFT code, r²SCAN single point with density of states (16 atoms, 108 k-points, 864-point k-mesh for the density of states): 22 s on 16 vCPUs (Intel Xeon).", "Our DFT code, r²SCAN+SOC single point with density of states (16 atoms, 108 k-points, 864-point k-mesh for the density of states): 2.1 min on 16 vCPUs (Intel Xeon).", "Together these used 2.1 vCPU-hours."]}}